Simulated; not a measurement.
{"material": "amorphous SiO₂/largely crystalline HfO₂ with an oxide layer of 75% Tm and 25% In", "family": "dipole layers between amorphous silica and largely crystalline hafnia", "design": {"dopant": "Tm", "codopant": "In", "share": 25}, "added_cations_1e14_per_cm2": {"In": 1.81, "Tm": 5.44}, "method": "Learned potentials made this structure. NEP89 quenched the two films, and PET-MAD relaxed them, and then, with every mass set to 25 u, melted the middle of the stack at 5000 K, held it at 3200 K for 4.5 ps, cooled it to 1400 K in 9 ps and then to 100 K, and relaxed it. r²SCAN in our DFT code at 500 eV (PAW, Γ point, dipole correction) then relaxed it for up to 12 steps, towards 0.12 eV/Å. Atoms tagged 0 stayed where the potentials put them, and those tagged 2 moved as one body. The undoped stacks' and crystalline oxides' values were calculated beforehand in our DFT code, with the same PAW files. A threshold shift is the vacuum step of a blank, which is the same stack with a layer of HfO₂, less this stack's. The learned potential is poor for open 4f shells, so it melted Lu in place of Tm, and only the DFT relaxation tells the two apart. There Tm is trivalent, with its 4f electrons held in the core, so their levels are left out of the gap.", "check_against_measurements": "This method missed its check: for six elements, differences between mean shifts were 0.32 V off, where 0.25 was allowed and predicting no change gives 0.44. That supports a large change's direction, and not its size. The other quantities are unchecked. No measured shift was compared for In. No measured shift was compared for Tm.", "limits": "There is no silicon channel, gate metal or fixed charge, and the layer was put at the interface by hand. The potentials have no explicit long-range electrostatics. PET-MAD's energies favour large dipoles more than r²SCAN's do, so it probably exaggerates differences between layers. The slab's free faces can set its gap. The melt's height is fixed by an assumed volume for each oxide, which the added thickness mostly repeats.", "note": "This is one small glass. Its step scatters from glass to glass by 0.6 to 1.2 V, depending on the layer, so only the mean of many is a prediction. A state's shares are as our DFT code divides it among the atoms, and another division would give other shares.", "caution": "Some of these results are doubtful; see the notes after them.", "zero_of_the_shifts": "The blank only adds HfO₂ to HfO₂, which should shift nothing, yet its vacuum step lies 0.26 ± 0.05 V from that of the stack with no layer, for an unknown cause. So the zero of these shifts is unsure by about that much, and those from the blank were mostly more negative than the measured ones. This layer's mean shift is negative from the blank and positive from the stack with no layer, so the calculation doesn't show which way it moves a threshold.", "threshold_shift_of_all_cells_V": {"mean": -0.171, "standard_error": 0.075, "cells": 128, "mean_from_the_stack_with_no_layer": 0.094}, "r2SCAN": {"vacuum_step_hafnia_less_silica_eV": -2.286, "slab_gap_eV": 3.512, "highest_filled_state_shares": {"O": 0.95, "Si": 0.03, "Hf": 0.0, "Tm": 0.01, "In": 0.01}, "lowest_empty_state_shares": {"O": 0.56, "Si": 0.02, "Hf": 0.15, "Tm": 0.06, "In": 0.22}, "threshold_shift_V": 0.663, "largest_force_left_eV_per_angstrom": 0.108, "dopants": {"In": {"effective_coordination_number": 4.9, "oxygen_bond_angstrom": 2.125, "share_of_its_oxygens_on_Si": 0.45, "share_of_its_oxygens_on_Hf": 0.73}, "Tm": {"effective_coordination_number": 5.09, "oxygen_bond_angstrom": 2.19, "share_of_its_oxygens_on_Si": 0.44, "share_of_its_oxygens_on_Hf": 0.68}}, "Si_O_Si_bridges": 39, "oxygens_on_one_Si": 18, "O_O_bonds": 0}, "structure_from_the_learned_potentials": {"cell_angstrom": [10.5, 10.5, 29.0], "elements": "O Si O Si O O O Si Si Si Si O O O O O O O Si O O O O O O O O Si Si O O O Si Si Si Si O O O O O Si O Si Si O O Si O O O Si Si Si O O Si O O O O O O O O O O Si Si O O Si O O O O Hf O Hf O Hf O O O O O O O Hf O O O O Hf O Hf Hf Hf Hf Hf O O O O O O O O Hf Hf O O O O O O O O Hf Hf O O Hf O Hf O O Hf O Hf O Hf O O Hf O Hf O Hf Hf O Hf O O Tm O O O O In O O Tm O O Tm O Tm Tm Tm O O In O", "tags": "11100011011101111000110011011101001011001111000111100000000100000100000112211211111112122112122122112222121111211122211212222222211211212212112211111111111111111111", "positions_angstrom": [[0.207, 3.337, 11.252], [3.46, 4.437, 16.319], [7.208, 1.91, 10.416], [8.991, 2.382, 6.377], [5.299, 9.043, 7.276], [9.316, 6.219, 5.291], [4.722, 7.892, 9.437], [9.326, 1.069, 16.415], [4.609, 7.704, 7.859], [1.824, 3.222, 11.04], [7.321, 1.339, 11.949], [2.516, 1.778, 10.688], [9.418, 9.768, 7.639], [2.215, 0.88, 17.576], [6.919, 5.56, 9.779], [2.682, 3.857, 12.282], [4.296, 5.268, 9.483], [3.86, 3.095, 8.164], [1.38, 1.75, 6.736], [6.755, 5.609, 5.284], [8.368, 2.392, 16.5], [5.478, 3.68, 11.242], [10.026, 8.776, 5.29], [5.055, 3.831, 6.025], [8.452, 4.687, 11.795], [9.272, 0.773, 9.64], [8.08, 2.36, 7.731], [5.527, 5.108, 10.545], [9.96, 4.842, 11.239], [0.379, 5.777, 12.146], [10.437, 7.407, 7.489], [5.867, 1.036, 12.638], [5.292, 5.45, 5.957], [2.692, 6.386, 6.308], [2.558, 0.757, 9.39], [8.342, 5.941, 8.917], [7.929, 2.447, 12.985], [9.65, 5.445, 9.737], [0.071, 2.704, 6.65], [8.96, 0.892, 5.673], [1.968, 4.195, 9.748], [1.877, 9.401, 11.418], [2.22, 7.796, 11.48], [9.62, 10.214, 10.87], [9.948, 10.167, 6.14], [8.339, 5.241, 7.476], [8.464, 3.611, 5.458], [7.817, 1.326, 9.022], [7.941, 6.394, 19.607], [8.261, 10.368, 16.335], [10.416, 4.581, 17.776], [4.161, 2.634, 6.642], [5.199, 0.071, 7.791], [8.218, 5.172, 5.857], [0.951, 0.298, 6.138], [2.693, 2.35, 5.971], [10.4, 7.28, 5.858], [2.547, 5.174, 7.401], [3.906, 0.121, 8.77], [9.906, 8.823, 10.029], [8.208, 7.57, 8.758], [5.4, 6.366, 7.324], [3.919, 6.022, 5.274], [6.625, 0.3, 8.499], [1.715, 1.569, 8.3], [1.875, 9.879, 9.863], [4.995, 1.237, 6.665], [9.597, 8.398, 8.488], [3.162, 4.442, 8.729], [3.12, 7.67, 7.202], [1.366, 6.71, 5.456], [7.972, 4.066, 13.194], [8.001, 2.64, 19.402], [1.792, 9.75, 23.722], [1.793, 6.252, 23.726], [2.856, 9.885, 19.726], [6.451, 6.451, 18.101], [1.791, 2.749, 23.722], [2.178, 1.046, 15.558], [0.097, 2.661, 20.003], [4.245, 0.896, 19.601], [10.127, 1.056, 17.91], [7.98, 9.926, 19.193], [2.388, 3.154, 16.417], [0.132, 1.149, 15.439], [4.198, 4.502, 21.713], [3.473, 7.047, 14.273], [9.447, 4.507, 21.711], [2.943, 8.0, 23.298], [5.336, 9.711, 20.156], [5.108, 8.137, 17.998], [9.451, 7.999, 21.713], [5.624, 8.229, 13.135], [2.94, 1.0, 23.295], [6.718, 1.002, 21.909], [3.809, 7.964, 16.18], [0.357, 9.75, 22.193], [5.608, 6.251, 22.197], [3.921, 8.17, 19.637], [5.38, 6.355, 14.02], [9.444, 1.006, 21.71], [1.472, 4.502, 21.908], [9.484, 9.754, 23.661], [9.482, 2.754, 23.662], [2.806, 9.643, 15.384], [9.485, 6.251, 23.668], [2.094, 4.48, 18.78], [7.708, 7.927, 17.67], [9.056, 8.082, 19.436], [1.349, 2.7, 18.373], [6.722, 4.503, 21.907], [5.319, 6.082, 19.816], [10.45, 9.791, 20.065], [6.476, 4.608, 13.644], [4.194, 1.001, 21.712], [7.044, 6.251, 23.725], [4.234, 9.752, 23.67], [2.878, 2.422, 19.629], [3.877, 4.468, 19.65], [8.189, 1.002, 23.294], [5.585, 6.657, 15.982], [4.234, 6.249, 23.666], [8.194, 8.001, 23.296], [1.477, 8.001, 21.906], [2.94, 4.499, 23.296], [7.041, 2.753, 23.723], [6.724, 8.0, 21.908], [5.604, 2.753, 22.196], [7.043, 9.75, 23.723], [6.661, 9.663, 17.33], [5.569, 0.853, 17.986], [5.605, 9.75, 22.197], [5.383, 9.404, 15.786], [0.075, 6.29, 20.016], [0.355, 2.752, 22.193], [2.755, 5.898, 16.653], [8.192, 4.502, 23.296], [1.469, 1.001, 21.906], [9.088, 1.009, 19.71], [0.357, 6.252, 22.197], [5.325, 2.846, 19.965], [1.378, 6.345, 18.388], [4.199, 8.007, 21.715], [4.231, 2.751, 23.665], [9.12, 4.588, 19.592], [3.623, 1.546, 14.297], [9.019, 4.54, 14.299], [4.846, 6.072, 11.831], [7.382, 4.758, 17.547], [1.217, 9.708, 18.379], [2.833, 6.459, 19.815], [4.576, 4.216, 17.608], [4.658, 3.08, 13.074], [10.493, 7.973, 18.032], [3.287, 9.89, 12.144], [4.676, 10.163, 13.837], [4.16, 4.462, 14.836], [2.323, 6.027, 12.63], [6.433, 2.834, 18.02], [8.986, 4.345, 16.278], [2.558, 8.114, 17.842], [0.448, 10.108, 11.893], [4.482, 8.162, 11.358], [8.336, 0.015, 11.868]]}, "structure_after_r2SCAN": {"cell_angstrom": [10.5, 10.5, 29.0], "elements": "O Si O Si O O O Si Si Si Si O O O O O O O Si O O O O O O O O Si Si O O O Si Si Si Si O O O O O Si O Si Si O O Si O O O Si Si Si O O Si O O O O O O O O O O Si Si O O Si O O O O Hf O Hf O Hf O O O O O O O Hf O O O O Hf O Hf Hf Hf Hf Hf O O O O O O O O Hf Hf O O O O O O O O Hf Hf O O Hf O Hf O O Hf O Hf O Hf O O Hf O Hf O Hf Hf O Hf O O Tm O O O O In O O Tm O O Tm O Tm Tm Tm O O In O", "tags": "11100011011101111000110011011101001011001111000111100000000100000100000112211211111112122112122122112222121111211122211212222222211211212212112211111111111111111111", "positions_angstrom": [[0.181, 3.27, 11.183], [3.402, 4.488, 16.112], [7.249, 1.922, 10.393], [8.991, 2.382, 6.377], [5.299, 9.043, 7.276], [9.316, 6.219, 5.291], [4.749, 7.891, 9.429], [9.263, 1.147, 16.175], [4.609, 7.704, 7.859], [1.798, 3.17, 11.005], [7.344, 1.324, 11.903], [2.503, 1.734, 10.678], [9.418, 9.768, 7.639], [2.151, 0.949, 17.347], [6.915, 5.572, 9.763], [2.643, 3.788, 12.259], [4.286, 5.302, 9.451], [3.86, 3.095, 8.164], [1.38, 1.75, 6.736], [6.755, 5.609, 5.284], [8.313, 2.484, 16.269], [5.472, 3.64, 11.117], [10.026, 8.776, 5.29], [5.055, 3.831, 6.025], [8.436, 4.618, 11.666], [9.284, 0.757, 9.623], [8.08, 2.36, 7.731], [5.523, 5.09, 10.483], [9.962, 4.784, 11.16], [0.39, 5.705, 12.073], [10.437, 7.407, 7.489], [5.874, 1.047, 12.555], [5.292, 5.45, 5.957], [2.692, 6.386, 6.308], [2.548, 0.73, 9.372], [8.342, 5.941, 8.917], [7.958, 2.412, 12.954], [9.676, 5.439, 9.686], [0.071, 2.704, 6.65], [8.96, 0.892, 5.673], [1.977, 4.184, 9.754], [1.848, 9.366, 11.367], [2.183, 7.761, 11.448], [9.616, 10.2, 10.85], [9.948, 10.167, 6.14], [8.339, 5.241, 7.476], [8.464, 3.611, 5.458], [7.83, 1.315, 9.002], [7.897, 6.472, 19.445], [8.188, 10.448, 16.127], [10.396, 4.618, 17.593], [4.161, 2.634, 6.642], [5.199, 0.071, 7.791], [8.218, 5.172, 5.857], [0.951, 0.298, 6.138], [2.693, 2.35, 5.971], [10.4, 7.28, 5.858], [2.547, 5.174, 7.401], [3.906, 0.121, 8.77], [9.906, 8.803, 10.034], [8.208, 7.57, 8.758], [5.4, 6.366, 7.324], [3.919, 6.022, 5.274], [6.625, 0.3, 8.499], [1.715, 1.569, 8.3], [1.849, 9.847, 9.814], [4.995, 1.237, 6.665], [9.597, 8.398, 8.488], [3.162, 4.442, 8.729], [3.12, 7.67, 7.202], [1.366, 6.71, 5.456], [8.004, 4.033, 13.087], [7.952, 2.659, 19.177], [1.744, 9.796, 23.495], [1.745, 6.299, 23.5], [2.811, 9.955, 19.482], [6.422, 6.506, 17.934], [1.742, 2.796, 23.496], [2.13, 1.09, 15.34], [0.054, 2.708, 19.787], [4.208, 0.95, 19.374], [10.056, 1.13, 17.674], [7.95, 9.968, 18.995], [2.318, 3.224, 16.182], [0.071, 1.201, 15.207], [4.149, 4.549, 21.486], [3.511, 7.135, 14.145], [9.398, 4.554, 21.485], [2.894, 8.047, 23.071], [5.292, 9.762, 19.927], [5.074, 8.168, 17.822], [9.402, 8.046, 21.486], [5.665, 8.215, 13.019], [2.891, 1.047, 23.068], [6.669, 1.049, 21.682], [3.782, 8.009, 16.011], [0.308, 9.797, 21.966], [5.559, 6.298, 21.97], [3.859, 8.23, 19.428], [5.414, 6.364, 13.905], [9.395, 1.053, 21.483], [1.424, 4.549, 21.681], [9.435, 9.801, 23.434], [9.433, 2.801, 23.436], [2.769, 9.69, 15.244], [9.436, 6.298, 23.442], [2.084, 4.526, 18.558], [7.689, 7.968, 17.471], [9.035, 8.125, 19.217], [1.305, 2.765, 18.155], [6.673, 4.55, 21.68], [5.28, 6.11, 19.625], [10.428, 9.839, 19.835], [6.529, 4.589, 13.589], [4.145, 1.048, 21.486], [6.996, 6.298, 23.499], [4.186, 9.799, 23.444], [2.841, 2.469, 19.399], [3.848, 4.503, 19.429], [8.14, 1.049, 23.068], [5.603, 6.647, 15.862], [4.186, 6.296, 23.439], [8.145, 8.048, 23.07], [1.428, 8.048, 21.68], [2.891, 4.546, 23.07], [6.992, 2.8, 23.497], [6.676, 8.047, 21.682], [5.555, 2.8, 21.97], [6.994, 9.797, 23.496], [6.64, 9.702, 17.158], [5.535, 0.897, 17.761], [5.556, 9.797, 21.971], [5.368, 9.397, 15.625], [0.024, 6.338, 19.797], [0.306, 2.799, 21.967], [2.7, 5.945, 16.452], [8.143, 4.549, 23.069], [1.42, 1.048, 21.679], [9.058, 1.059, 19.482], [0.308, 6.299, 21.97], [5.293, 2.885, 19.737], [1.344, 6.379, 18.187], [4.151, 8.054, 21.489], [4.182, 2.798, 23.438], [9.036, 4.63, 19.37], [3.669, 1.565, 14.206], [9.134, 4.528, 14.098], [4.808, 5.993, 11.808], [7.394, 4.806, 17.444], [1.171, 9.76, 18.121], [2.794, 6.502, 19.606], [4.534, 4.236, 17.367], [4.662, 3.092, 12.956], [10.453, 8.005, 17.799], [3.256, 9.868, 12.082], [4.683, 10.17, 13.709], [4.086, 4.558, 14.62], [2.332, 5.958, 12.596], [6.4, 2.877, 17.77], [8.966, 4.457, 16.084], [2.511, 8.155, 17.657], [0.444, 10.097, 11.872], [4.43, 8.114, 11.327], [8.328, -0.016, 11.842]]}, "notes_on_the_results": {"known_limit": "Where our DFT code holds a lanthanide's 4f shell in the core, it uses pslibrary's PAW files with an added f projector. That projector was set by agreement with VASP, so a repeat in VASP isn't wholly independent. "}, "run_times": ["melt and quench of 2 cells with the learned potential PET-MAD, 64 runs (164 atoms): 2,062 to 6,628 s each on 4 vCPUs (AMD EPYC, Intel Xeon).", "r²SCAN relaxation in our DFT code, 128 runs (164 atoms): 166 to 1,168 s each on 16 vCPUs (AMD EPYC, Intel Xeon).", "HSE06 single point in our DFT code, 4 runs (164 atoms): 522 to 1,091 s each on 16 vCPUs (AMD EPYC, Intel Xeon)."]}